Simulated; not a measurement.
{"formula": "Gd2Ag2SeS3", "space_group": "Cm", "property": "refractive index and optical absorption", "method": {"name": "r²SCAN by independent particles, moved to HSE06's gap, without excitons, local fields, phonons or spin–orbit coupling", "program": "dft", "known_error": "We have no test on magnets, and in our tests on 54 other crystals with direct gaps over 1.2 eV, it missed the refractive index measured below the gap by 3% on average."}, "notes": ["In a magnet one shift for all transitions is crude, and those within an ion's own shell, which colour many such crystals, are missing. r²SCAN misplaces the f levels of Gd, so the transitions from or to them are unreliable.", "The onsets share the error of HSE06's gap. In our tests on 80 compounds of Cu or Ag, HSE06 missed the measured gap by 0.35 eV on average, and was usually too narrow.", "The remaining notes are on the crystal's structure and ground state.", "The gap in r²SCAN is typically 20 to 30% too narrow, by our tests.", "r²SCAN can choose the wrong magnetic order, or give one to a crystal that really has none."], "caution": "Some of these results are doubtful; see the notes after them.", "structure": {"cell": {"a": 9.518, "b": 9.276, "c": 4.189, "beta": 90.95}, "sites": [["Ag", "4b", 0, 0.2504, 0], ["Gd", "2a", 0.2549, 0, 0.2551], ["Gd", "2a", 0.7401, 0, 0.7887], ["Se", "2a", 0.9508, 0, 0.2967], ["S", "2a", 0.5471, 0, 0.2756], ["S", "4b", 0.2483, 0.1999, 0.7597]], "relaxed_in": "r²SCAN", "starting_structure": "a calculated one from the Open Quantum Materials Database"}, "values": {"refractive_index_at_long_wavelengths": 2.64, "electronic_permittivity": 6.99, "refractive_index_at_589_nm": 2.9, "refractive_index_at_589_nm_by_polarisation": {"nearly perpendicular to the ab plane": 2.84, "along b": 2.91, "at 6° from a": 2.94}, "birefringence_at_long_wavelengths": 0.1, "birefringence_at_589_nm": 0.1, "abbe_number": null, "onset_of_direct_absorption_at_1_per_μm_eV": 2.57, "onset_above_band_gap_eV": 0.54, "onset_of_direct_absorption_at_10_per_μm_eV": 2.99, "direct_absorption_at_589_nm_per_μm": 0.014, "efficiency_of_an_ideal_solar_cell_0.5_μm_thick_by_direct_absorption_percent": 8.7}, "ground_state": {"method": "r²SCAN", "program": "dft", "energy_above_hull_meV_per_atom": 24, "magnetic_order": "antiferromagnetic"}, "notes_on_the_results": {"notes": ["Every transition is moved up by 0.52 eV, which makes the least direct gap 2.03 eV, as in HSE06. That is also its band gap.", "The transition across r²SCAN's least direct gap is weak: its Kane energy 2|p|²/m is 0.02 eV, as a mean over polarisations. The first transition at that point whose mean Kane energy is 1 eV or more lies 0.52 eV higher.", "Direct absorption that is under 1 per μm, but can still matter in a thick piece, begins at the least direct gap of 2.03 eV.", "Some polarisation reaches 1 per μm at 2.55 eV, and at 2.64 eV all of them do, a spread of 0.10 eV. The first polarisation lies nearly perpendicular to the ab plane and the last along b, 90° apart.", "Up to 9 eV, the mean ε₂, smoothed by 0.1 eV, has a peak of 9.4 at 4.5 eV.", "Light of 589 nm lies above the direct gap, so the index there is the real part of a complex one, which we haven't tested and which can change fast with the wavelength. The mean index rises by 0.3296 from 656 to 486 nm, for an Abbe number of 5.8, which doesn't count, since the crystal absorbs at or near those wavelengths.", "Sunlight (AM1.5G) offers 13.9 mA/cm² above the band gap of 2.03 eV, of which a film 500 nm thick on a mirror, with no reflection at its front, absorbs 5.5. With only the radiative loss of a perfect absorber with that gap, a film's efficiency would be 8.7%."]}, "run_times": {"this_property": ["HSE06 single point with band energies (16 atoms, 30 k-points, bands at 5 k-points, spin-polarised): 56 s on 16 vCPUs (AMD EPYC).", "r²SCAN single point with independent-particle optics (16 atoms, 96 k-points, 48-point k-mesh for the optics, 225 bands, k·p interpolation between the k-points, spin-polarised): 65 s on 16 vCPUs (AMD EPYC).", "r²SCAN single point with independent-particle optics (16 atoms, 96 k-points, 1 k-point for the optics, 76 empty bands, spin-polarised): 61 s on 16 vCPUs (AMD EPYC).", "Together these used 49 vCPU-minutes."]}}